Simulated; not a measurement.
{"property": "core-level binding energies and their shifts (XPS)", "surface": "bare 4H-SiC(11-20)", "species": "SiCl4 (silicon tetrachloride), after a reaction on the surface. It is split into Cl3Si (bonded to the surface's C and Si) and Cl (bonded to the surface's Si). Within the adsorbate 1 Si–Cl bond opened.", "structure_from": "r²SCAN+rVV10 in our DFT code relaxed it, after a search with a learned potential. That search was for the whole adsorbate and met this product on the way, so other products may lie lower, and the barrier to it wasn't calculated. In that functional it lies at -3.18 eV from the clean slab and the free adsorbate.", "series": ["Core levels of the products of the adsorption of the chlorosilanes on bare 4H-SiC(11-20), changing the number of Cl", "Core levels of the products of the adsorption of the compounds MCl4 on bare 4H-SiC(11-20), changing the central atom M", "Core levels of the products of the adsorption of SiCl4 on the bare nonpolar faces of hexagonal semiconductors, changing the compound"], "slab": "The slab was cut from the bulk crystal, with 7 atomic layers and a bare, relaxed back. The lowest 3 are held. The best arrangements from annealing with the learned potential PET-MAD-S were at most 0.01 eV lower in DFT. Here its cell has 57 Si, 56 C and 4 Cl in all, on 1.07 nm², which makes 0.93 of the added species per nm².", "definition": "A binding energy is the energy that takes one electron out of that atom's core shell, with the other electrons relaxed and the nuclei held, as in the main line of an X-ray photoelectron spectrum (XPS). It counts from the clean face's vacuum level, with the substrate's own lines held where they are on the clean face, as spectra are aligned in practice. A measured spectrum counts from the sample's Fermi level, and so lies several eV lower, so it's the distances between the lines here, the substrate's included, that compare with one. A shift is this line less the other, so that a positive one is a higher binding energy. Its initial-state part is the change in the depth of the shell's Kohn–Sham level without a hole, and its final-state part is the rest, which is negative where the hole is better screened. Satellites, multiplets and vibrations are left out.", "method": "Plane-wave PAW DFT in VASP 6.6.1, in r²SCAN, HSE06 and PBEsol, all on that one structure, with a cutoff of 450 eV, real-space projectors, Gaussian smearing of 0.05 eV, a shifted 2×2 mesh, and the Coulomb kernel cut off across the vacuum. The PAW files are Si_GW, C and Cl_GW. Each energy is the difference of two self-consistent total energies, with and without the hole (ΔSCF). The hole is spherical and has no spin, and the rest of the core is frozen. The runs have no spin. The electron leaves the slab. Our own classical correction turns the thin slab, with a hole in every cell, into a thick solid with one hole. It treats the hole as a charge in a layered dielectric (after Komsa and Pasquarello, Phys. Rev. Lett. 110, 095505, 2013), whose permittivity is the slab's own answer to a field in r²SCAN. With a hole the bands' fillings are held, with few or no empty bands, so VASP's warnings of too few bands and of their order are expected. The energy is minimised until a step gains under 3 meV, or for at most 16 steps (twice, if those still gain over 30), in PBEsol from the ground state's orbitals, and then in each other functional from the last one's. That aims at the state which grows out of the ground state, though where the hole pulls an empty level down, electrons can drift into it. HSE06 took one point of that mesh, plus r²SCAN's change from there to the whole mesh. Charges are Bader's, from critic2, and count the hole's own. They're only a rough guide to a shift, since a hole makes its atom's basin swell, and the border between two atoms of one element moves easily. So a species' gain of Bader electrons overstates what the hole draws from the slab, most of all where its atom is bonded to the surface. A bond here is a distance within about 0.4 Å of the sum of two covalent radii.", "scale": "The calculation gives only differences, so each functional is made to match one measured line of each element, which no shift depends on: Si 2p3/2 at 107.1 eV in SiH4 gas (our estimate from the 107.3 eV that Ozaki et al., 2016 give for Si 2p, which we take for the doublet's centre); Cl 2p3/2 at 207.39 eV in HCl gas (as given by Beach, 1985); C 1s at 290.84 eV in CH4 gas (as given by Wang and Chong, 2025).", "known_errors": "Our lab check was on bare and ended faces of Si, Ge, diamond and SiC, small organic molecules on Si and Ge, and bare III–V faces. r²SCAN missed 31 measured shifts between two lines of one element in one sample by 0.12 eV on average, or 25% of their mean size (HSE06 by 0.12 eV and PBEsol by 0.14 eV), and by 0.6 at most, and had the right sign in 24 of the 25 of 0.2 eV or more. It missed 6 distances between lines of unlike elements by 0.17 eV on average, or 0.06% (HSE06 by 0.16 eV and PBEsol by 0.24 eV), and by 0.3 at most. In a change of those from one species or surface to another it missed by 0.23 eV, or 25% of the changes' mean size. That met our own marks. It had no case like this one, with such a species on this sort of substrate, so these values' errors may be larger. On the molecules by which we chose the PAW files, r²SCAN's shifts differed on average from those of all-electron PySCF, whose whole core relaxes, by 0.18 eV for Si (7%; 6 molecules; 0.11 eV in the final-state part alone), 0.09 eV for Cl (3%; 7 molecules; 0.03 eV in the final-state part alone) and 0.05 eV for C (1%; 10 molecules; 0.03 eV in the final-state part alone). In tests on a few insulators and semiconductors, a line moved by 0.03 eV on average and 0.16 at most with the holes twice as far apart, at the same coverage (21 holes, in PBEsol); by 0.03 eV on average and 0.10 at most with a thicker slab (9 holes, in PBEsol); by 0.01 eV on average and 0.08 at most with a finer k-mesh (15 holes, in PBEsol); by 0.03 eV on average and 0.13 at most with a cutoff of 600 eV and exact projectors (9 holes, in r²SCAN). Between our thin slabs of one compound, the distance of the substrate's own lines from each other varies by up to about 0.4 eV (0.7 in SrTiO₃). No shift of a surface species from a free molecule was checked against measurements, and such a one also has the error of the face's vacuum level. The lines are for this coverage, and include the field of the species in the other cells. In three PBEsol tests outside metals, a quarter of the coverage moved a line by 0.14 to 0.37 eV, or 14 to 27% of the species' change to the vacuum level. A line also depends on its structure: bonds 0.02 Å shorter moved one molecule's Hf 4f by 0.22 eV.", "substrate": {"about": "Its own lines are of a hole on one atom near the clean slab's middle, which is only 5 Å under its outermost atoms, moved by their initial-state shifts to the mean of that element's atoms there.", "binding_energy_eV": {"Si 2p3/2": {"r²SCAN": 105.53, "HSE06": 105.56, "PBEsol": 105.57}, "C 1s": {"r²SCAN": 287.81, "HSE06": 287.9, "PBEsol": 288.1}}, "standard_deviation_of_those_atoms'_levels_in_r²SCAN_eV": {"Si": 0.1, "C": 0.08}, "electronic_permittivity_in_the_slab's_middle_in_r²SCAN": 7.4, "change_of_the_vacuum_level_from_the_clean_face's_in_r²SCAN_eV": -0.32}, "lines": [{"line": "Si 2p3/2", "atom": "Si1", "which_is": "Si in Cl3Si, bonded to 3 Cl, and to C of the surface", "atoms_like_it_with_itself": 1, "bond_lengths_ang": {"Cl": [2.02, 2.04, 2.15], "surface C": [1.83]}, "height_over_the_clean_face's_outermost_heavy_atom_ang": 1.7, "doubt": "Its energy was slow to settle, probably as electrons drifted into a level that the hole pulls down. So every functional's value may include some or all of that transfer, and a measured line may be split, or lie higher. ", "binding_energy_eV": {"r²SCAN": 108.65, "HSE06": 108.76, "PBEsol": 108.44}, "shifts": [{"from": "the substrate's own line", "eV": {"r²SCAN": 3.11, "HSE06": 3.19, "PBEsol": 2.87}, "initial-state_part_in_r²SCAN_eV": 2.73, "final-state_part_in_r²SCAN_eV": 0.38}, {"from": "free SiCl4's Si bonded to 4 Cl", "eV": {"r²SCAN": -1.55, "HSE06": -1.52, "PBEsol": -1.55}, "initial-state_part_in_r²SCAN_eV": 0.28, "final-state_part_in_r²SCAN_eV": -1.83}], "in_r²SCAN": {"bader_charge_without_and_with_the_hole_e": [2.81, 2.01], "species'_gain_of_bader_electrons_with_the_hole": 0.83, "correction_for_the_hole's_images_already_included_eV": 3.19}}, {"line": "Cl 2p3/2", "atom": "Cl2", "which_is": "Cl in Cl3Si, bonded to Si, and to Si of the surface", "atoms_like_it_with_itself": 1, "bond_lengths_ang": {"Si": [2.15], "surface Si": [2.31]}, "height_over_the_clean_face's_outermost_heavy_atom_ang": 1.8, "binding_energy_eV": {"r²SCAN": 206.1, "HSE06": 206.08, "PBEsol": 206.02}, "shifts": [{"from": "free SiCl4's Cl bonded to Si", "eV": {"r²SCAN": -0.61, "HSE06": -0.64, "PBEsol": -0.67}, "initial-state_part_in_r²SCAN_eV": 1.42, "final-state_part_in_r²SCAN_eV": -2.03}], "in_r²SCAN": {"bader_charge_without_and_with_the_hole_e": [-0.76, -0.08], "species'_gain_of_bader_electrons_with_the_hole": 0.26, "correction_for_the_hole's_images_already_included_eV": 3.17}}, {"line": "Cl 2p3/2", "atom": "Cl3", "which_is": "Cl, bonded to Si of the surface", "atoms_like_it_with_itself": 1, "bond_lengths_ang": {"surface Si": [2.07]}, "height_over_the_clean_face's_outermost_heavy_atom_ang": 1.8, "binding_energy_eV": {"r²SCAN": 204.22, "HSE06": 204.17, "PBEsol": 204.24}, "shifts": [{"from": "free SiCl4's Cl bonded to Si", "eV": {"r²SCAN": -2.5, "HSE06": -2.55, "PBEsol": -2.46}, "initial-state_part_in_r²SCAN_eV": -0.7, "final-state_part_in_r²SCAN_eV": -1.8}], "in_r²SCAN": {"bader_charge_without_and_with_the_hole_e": [-0.77, -0.03], "species'_gain_of_bader_electrons_with_the_hole": 0.2, "correction_for_the_hole's_images_already_included_eV": 3.15}}, {"line": "Cl 2p3/2", "atom": "Cl4", "which_is": "Cl in Cl3Si, bonded to Si", "atoms_like_it_with_itself": 2, "bond_lengths_ang": {"Si": [2.02]}, "height_over_the_clean_face's_outermost_heavy_atom_ang": 3.3, "binding_energy_eV": {"r²SCAN": 205.65, "HSE06": 205.65, "PBEsol": 205.6}, "shifts": [{"from": "free SiCl4's Cl bonded to Si", "eV": {"r²SCAN": -1.06, "HSE06": -1.07, "PBEsol": -1.09}, "initial-state_part_in_r²SCAN_eV": 0.48, "final-state_part_in_r²SCAN_eV": -1.54}], "in_r²SCAN": {"bader_charge_without_and_with_the_hole_e": [-0.72, 0.02], "species'_gain_of_bader_electrons_with_the_hole": 0.26, "range_of_the_like_atoms'_initial-state_shifts_from_this_one_eV": [0.0, 0.34], "correction_for_the_hole's_images_already_included_eV": 3.42}}, {"line": "Si 2p3/2", "atom": "Si5", "which_is": "surface Si bonded to 3 C, and to Cl of the species", "atoms_like_it_with_itself": 2, "bond_lengths_ang": {"C": [1.75, 1.8, 1.87], "species Cl": [2.31]}, "height_over_the_clean_face's_outermost_heavy_atom_ang": -0.2, "binding_energy_eV": {"r²SCAN": 105.84, "HSE06": 105.93, "PBEsol": 105.83}, "shifts": [{"from": "the substrate's own line", "eV": {"r²SCAN": 0.31, "HSE06": 0.37, "PBEsol": 0.27}, "initial-state_part_in_r²SCAN_eV": 0.2, "final-state_part_in_r²SCAN_eV": 0.11}], "in_r²SCAN": {"bader_charge_without_and_with_the_hole_e": [2.74, 1.95], "range_of_the_like_atoms'_initial-state_shifts_from_this_one_eV": [0.0, 0.22], "correction_for_the_hole's_images_already_included_eV": 2.91}}, {"line": "C 1s", "atom": "C6", "which_is": "surface C bonded to 3 Si, and to Si of the species", "atoms_like_it_with_itself": 1, "bond_lengths_ang": {"Si": [1.86, 1.93, 1.98], "species Si": [1.83]}, "height_over_the_clean_face's_outermost_heavy_atom_ang": 0.1, "binding_energy_eV": {"r²SCAN": 289.01, "HSE06": 289.13, "PBEsol": 289.22}, "shifts": [{"from": "the substrate's own line", "eV": {"r²SCAN": 1.2, "HSE06": 1.23, "PBEsol": 1.12}, "initial-state_part_in_r²SCAN_eV": 1.12, "final-state_part_in_r²SCAN_eV": 0.08}], "in_r²SCAN": {"bader_charge_without_and_with_the_hole_e": [-2.69, -2.35], "correction_for_the_hole's_images_already_included_eV": 3.0}}], "agreement_of_the_functionals": {"shifts_whose_sign_they_agree_on": 7, "shifts_whose_sign_they_disagree_on": 0, "their_mean_span": "0.11 eV, or 7% of the shifts' mean size"}, "clean_face's_top_atoms'_binding_energies_in_r²SCAN_eV": ["C bonded to 3 Si, 0.0 Å deep: 287.25", "Si bonded to 3 C, 0.3 Å deep: 105.29", "Si bonded to 4 C, 1.5 Å deep: 105.42", "C bonded to 4 Si, 1.5 Å deep: 287.97"], "structure": {"about": "In Å, with z along the outward normal. The atoms with lines are numbered, and the rest of the species and the slab's nearest atoms follow.", "cell_ang": [[10.652, 0.0, 0.0], [0.0, 10.068, 0.0], [0.0, 0.0, 23.0]], "atoms": ["Si1 0.00 0.00 0.00", "Cl2 -0.39 -2.11 0.05", "Cl3 1.38 3.02 0.06", "Cl4 1.32 0.10 1.53", "Si5 0.66 -2.76 -1.90", "C6 0.56 0.54 -1.65", "Cl -1.81 0.75 0.57", "C 0.53 -4.50 -1.79", "C 2.27 -1.96 -1.86", "Si 2.22 -0.24 -2.00", "C -0.35 -2.00 -3.28", "Si 0.50 2.46 -1.72", "Si -0.36 -0.13 -3.27", "Si 1.42 -5.16 -3.24", "Si 3.21 -2.64 -3.29", "Si 0.55 -2.65 -4.84", "Si -1.06 -5.25 -2.01", "C 1.43 3.01 -3.27", "Si -3.21 -0.21 -2.01", "C -1.19 -6.99 -1.85", "Si -2.11 -2.63 -3.28", "C -2.10 0.53 -3.28", "C 3.22 0.54 -3.31", "C 0.55 0.51 -4.81", "C -3.05 -1.94 -1.86", "C 4.15 -6.97 -1.86", "C 3.18 -4.51 -3.31", "C 0.55 -4.54 -4.84", "C 2.33 -2.02 -4.85", "C -2.14 -4.50 -3.30"]}, "run_times": ["the ground state of a slab in VASP, in PBEsol and then r²SCAN, with its answer to a field (117 atoms): 709 s on 16 vCPUs (Intel Xeon).", "the ground state of a slab in VASP, in PBEsol and then r²SCAN and then HSE06 (117 atoms): 1,067 s on 16 vCPUs (AMD EPYC).", "a core hole of a slab in VASP, in PBEsol and then r²SCAN, 6 runs (117 atoms): 257 to 425 s each on 16 vCPUs (AMD EPYC, Intel Xeon).", "a core hole of a slab in VASP, in PBEsol and then r²SCAN and then HSE06, 6 runs (117 atoms): 628 to 841 s each on 16 vCPUs (AMD EPYC, Intel Xeon)."]}